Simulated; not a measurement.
{"defect": "Mo in place of Al", "place": "1.9 Å from the electrode's outer plane at interface 1", "stack": "amorphous Al₂O₃ between Mo(110) electrodes with 6.2 more O per nm²", "series": ["Mo in place of the oxide's cation, in a stack of amorphous Al₂O₃ between Mo(110) electrodes with 6.2 more O per nm², by its depth", "Impurities in place of the oxide's cation at interface 1, in a stack of amorphous Al₂O₃ between Mo(110) electrodes with 6.2 more O per nm², by the element", "Mo in place of the oxide's cation at the interface, for amorphous Al₂O₃ between electrodes, by the electrode"], "model": "The clean cell has 259 atoms and an area of 112 Å², with sides of 10.3 and 10.9 Å. It repeats the electrode and the oxide with no vacuum, so it's a shorted capacitor with two interfaces, whose outer planes of metal are 19.3 Å apart. The electrode is 5 atomic planes of bcc Mo(110). It has r²SCAN's lattice. The oxide has 7 O atoms beyond its formula for each interface. So thin a glass lies partly in layers along the electrodes. The learned potential PET-MAD melted the oxide and cooled it over 19 ps to its bulk's density, with springs that kept the electrode whole and the layers from mixing. r²SCAN took one of 3 such stacks, in which less space charge was frozen than in the lowest, tried 14 local disturbances on it (none of the last round lowered it by over 0.06 eV), and relaxed its atoms and period. It is one model, and a real interface has many structures. A barrier comes from a straight line through the oxide's inner potentials, extended towards the metal, though in a glass they can bend. ", "method": "Plane-wave PAW DFT, with waves that fade out about a cutoff of 510 eV and end at 561, a shifted 2×2×1 k-mesh and 0.2 eV of Gaussian smearing, extrapolated to none. The meta-GGA r²SCAN relaxed all the atoms. The screened hybrid HSE06, the meta-GGA LAK and the GGA PBEsol are single points on its structures. Each functional's last run had a search for lower electronic states, and a free spin unless a note says otherwise. A hybrid gives the oxide the widest gap of these, and is the least suited to the metal. The learned potential PET-MAD relaxed 11 starts at this site. r²SCAN relaxed 2 of the resulting forms. Before r²SCAN's lowest form was chosen, another learned potential relaxed 64 distortions of the best so far, and r²SCAN relaxed 2 of the new forms that it gave. The lattice is the clean stack's. Every formation energy includes r²SCAN's step to a 4×4×1 mesh, which is −0.05 eV. The oxide's band edges are its bulk's in the same functional, lined up by the potential at its inner atoms. A glass's lie in the tails of its bands. The cell is neutral, so any charge on the defect comes from the electrodes, whose Fermi level sets it. Every value is for this cell's 8.9 × 10¹³ defects per cm², with no correction to a lone defect. Inside the oxide that density favours smaller charges, lowers a positive defect's levels and raises a negative one's. No value has vibrations or temperature.", "known_errors": "Against 10 measured barriers for electrons, in stacks with stoichiometric interfaces, HSE06 was 1.34 eV off on average (42% of their size), mostly too low. That failed our check, as it did no better between like cases than predicting no change. Against 8 measured barriers for electrons, in stacks with oxidised interfaces, HSE06 was 0.80 eV off on average (25% of their size), mostly too low. That failed our check, as it did no better between like cases than predicting no change. A defect's shift of the barrier had the measured sign in 9 of 9 cases in HSE06, as a median over sites, though 7 of those medians were under 0.1 eV. No formation energy or size of a shift was checked. Where this model's barriers differ from a real gate's, a defect inside the oxide can take another charge there, and its energy differs by about its charge times that. In r²SCAN, doubling the cell's area (at one k-point) lowered the formation energies of charged defects inside the oxide by 0.07 to 0.21 eV in HfO₂ (four cases, averaging 3.5% of their mean size) and by 0.4 to 0.5 eV in SiO₂ (three, 23%). It moved two in amorphous Al₂O₃ by −0.1 and +0.7 eV, the second of which had rebuilt the small cell's glass, and two at an interface by up to 0.06 eV. A harder search, from other random starts, agreed within 0.02 eV in 22 of 23 sampled cases, and lowered one O vacancy in a glass by 1.4 eV (23%). Both used only PET-MAD. Further starts from another learned potential lowered 5 of 50 cases by over 0.1 eV, by a median of 0.4 eV (19%) and up to 4.8, and the method says whether this case had those. No search annealed, so a lower form can still be missed, above all in a glass.", "notes": ["In r²SCAN O251 has left its site, 1.3 Å from the electrode's outer plane at interface 1, for a place 4.1 Å away and 1.4 Å from the electrode's outer plane at interface 1. So the values are of the defect together with that rearrangement.", "The barrier's shift is this form's, and not the defect's in general. In r²SCAN another form, in which no atom has left its site, is 0.82 eV higher, and at this cell's density shifts it by +0.22 eV instead of +0.49."], "conventions": "A formation energy exchanges atoms with bcc Mo and fcc Al. A solid element has its r²SCAN structure and no spin, and a hybrid's energy for a metal is a doubtful zero. Edges and peaks count from the Fermi level, and the near atoms' places from the defect, with z rising through the oxide from interface 1 to 2. The barrier runs from the Fermi level to the oxide's conduction edge. The bands' shift fades towards a far electrode because the two are shorted. The barrier's shift follows that of the bands back to the nearer interface, and a positive one raises the electrode's effective work function. A peak is one in the density of Kohn–Sham states on the oxide's atoms near the defect, between −5 and +2.8 eV, and isn't a charge transition level. An orbital of both spins that lay wholly on those atoms would count as two states.", "the_site_in_the_clean_stack_in_r²SCAN": [{"atom": "Al113", "bonds_angstrom": ["O 1.80", "O 1.83", "O 1.84", "O 1.88", "O 2.05"], "bader_charge": 2.56}], "electron_barrier_of_the_clean_interface_eV": {"HSE06": 1.79, "LAK": 1.5, "r²SCAN": 1.46, "PBEsol": 1.01}, "shift_of_that_barrier_eV": {"HSE06": 0.53, "LAK": 0.51, "r²SCAN": 0.49, "PBEsol": 0.43}, "agreement_of_the_functionals": {"formation_energy": "the same sign in all, with a spread of 0.56 eV, or 25% of its mean size", "shift_of_the_barrier": "the same sign in all, with a spread of 0.10 eV, or 20% of its mean size"}, "relaxed_structure": {"r²SCAN": {"bonds_angstrom": {"Mo260": {"O97": 2.03, "O150": 2.11, "O227": 2.14, "O214": 2.17, "Mo67": 2.52, "Mo80": 2.97}}, "new_bonds_between_host_atoms_angstrom": {"Mo78–O251": 2.13, "Mo79–O251": 2.08, "Mo80–O251": 2.14, "Al217–O251": 1.92}, "broken_bonds_angstrom": {"Mo66–O251": 5.45, "Mo67–O251": 3.36, "Mo70–O251": 5.57, "Mo71–O247": 2.93, "Mo80–O165": 3.25}, "largest_move_of_a_host_atom_angstrom": {"within 5 Å": 4.13, "beyond": 0.4}, "near_atoms_angstrom": {"Mo260": [0.0, 0.0, 0.0], "O97": [0.24, 1.59, 1.23], "O150": [-0.44, -1.93, -0.73], "O227": [-1.71, -0.44, 1.2], "O214": [0.68, -1.06, 1.76], "Mo67": [1.03, 1.06, -2.04], "Mo71": [-1.49, -0.84, -2.11], "Mo70": [1.2, -1.6, -1.96], "Mo80": [-1.47, 1.81, -1.84], "Al222": [-0.93, -1.61, 2.45], "Al225": [-2.95, 0.74, 1.02], "Al226": [2.26, -0.77, 2.47], "Al142": [1.77, 2.22, 1.93], "O168": [2.86, 0.75, 1.75], "O247": [-3.2, 1.08, -0.7], "O251": [-0.86, 3.37, -0.51], "Al217": [-0.65, 3.24, 1.39]}}}, "other_minima_without_the_electronic_search": {"r²SCAN": [{"eV_higher": 0.82, "bonded_to": "five O and one Mo"}, {"eV_higher": 1.88, "bonded_to": "five O and one Mo"}]}, "electrons": {"HSE06": {"oxide_edges_nearest_the_defect_in_the_clean_stack_eV": {"valence": -3.65, "conduction": 1.79}, "those_edges_as_the_layer_of_defects_shifts_them_eV": {"valence": -3.26, "conduction": 2.18}, "peaks_that_it_adds_in_that_gap": [{"eV": -1.09, "state": "filled", "states_on_the_near_atoms": 1.0, "mostly_on": ["Mo260"]}], "bader_electrons_gained_by_the_electrode": -0.28, "bader_charges": {"Mo260": 1.29, "O97": -1.54, "O150": -1.18, "O227": -1.56, "O214": -1.59, "Mo67": -0.04, "Mo80": 0.57}, "their_changes_from_the_clean_stack": {"O97": 0.19, "O150": 0.13, "O227": 0.14, "O214": 0.12, "Mo67": -0.23, "Mo80": 0.33}, "spin_on_the_near_atoms_muB": 0.43, "shift_of_the_oxide's_bands_eV_by_distance_from_that_interface": {"4 Å": 0.39, "7 Å": 0.34, "10 Å": 0.29, "13 Å": 0.2, "16 Å": 0.1}}, "LAK": {"oxide_edges_nearest_the_defect_in_the_clean_stack_eV": {"valence": -2.98, "conduction": 1.5}, "those_edges_as_the_layer_of_defects_shifts_them_eV": {"valence": -2.6, "conduction": 1.88}, "peaks_that_it_adds_in_that_gap": [{"eV": -0.99, "state": "filled", "states_on_the_near_atoms": 1.1, "mostly_on": ["Mo260"]}], "bader_electrons_gained_by_the_electrode": -0.32, "bader_charges": {"Mo260": 1.28, "O97": -1.55, "O150": -1.2, "O227": -1.58, "O214": -1.61, "Mo67": -0.01, "Mo80": 0.57}, "their_changes_from_the_clean_stack": {"O97": 0.19, "O150": 0.12, "O227": 0.14, "O214": 0.11, "Mo67": -0.19, "Mo80": 0.36}, "spin_on_the_near_atoms_muB": 0.72, "shift_of_the_oxide's_bands_eV_by_distance_from_that_interface": {"4 Å": 0.37, "7 Å": 0.32, "10 Å": 0.28, "13 Å": 0.19, "16 Å": 0.1}}, "r²SCAN": {"oxide_edges_nearest_the_defect_in_the_clean_stack_eV": {"valence": -2.92, "conduction": 1.46}, "those_edges_as_the_layer_of_defects_shifts_them_eV": {"valence": -2.54, "conduction": 1.83}, "peaks_that_it_adds_in_that_gap": [{"eV": -0.48, "state": "filled", "states_on_the_near_atoms": 1.6, "mostly_on": ["Mo260"]}], "bader_electrons_gained_by_the_electrode": -0.27, "bader_charges": {"Mo260": 1.27, "O97": -1.53, "O150": -1.16, "O227": -1.56, "O214": -1.59, "Mo67": -0.04, "Mo80": 0.56}, "their_changes_from_the_clean_stack": {"O97": 0.2, "O150": 0.13, "O227": 0.15, "O214": 0.12, "Mo67": -0.23, "Mo80": 0.32}, "spin_on_the_near_atoms_muB": 0.0, "shift_of_the_oxide's_bands_eV_by_distance_from_that_interface": {"4 Å": 0.36, "7 Å": 0.31, "10 Å": 0.27, "13 Å": 0.18, "16 Å": 0.09}}, "PBEsol": {"oxide_edges_nearest_the_defect_in_the_clean_stack_eV": {"valence": -2.6, "conduction": 1.01}, "those_edges_as_the_layer_of_defects_shifts_them_eV": {"valence": -2.27, "conduction": 1.35}, "peaks_that_it_adds_in_that_gap": [{"eV": -0.48, "state": "filled", "states_on_the_near_atoms": 1.7, "mostly_on": ["Mo260"]}], "bader_electrons_gained_by_the_electrode": -0.23, "bader_charges": {"Mo260": 1.21, "O97": -1.48, "O150": -1.1, "O227": -1.51, "O214": -1.54, "Mo67": -0.06, "Mo80": 0.53}, "their_changes_from_the_clean_stack": {"O97": 0.21, "O150": 0.14, "O227": 0.16, "O214": 0.13, "Mo67": -0.25, "Mo80": 0.28}, "spin_on_the_near_atoms_muB": 0.0, "shift_of_the_oxide's_bands_eV_by_distance_from_that_interface": {"4 Å": 0.32, "7 Å": 0.27, "10 Å": 0.23, "13 Å": 0.16, "16 Å": 0.08}}}, "run_times": ["search of the defect's forms with the learned potential PET-MAD (259 atoms): 254 s on 16 vCPUs (AMD EPYC).", "relaxation with r²SCAN, 6 runs (259 atoms): 69 to 509 s each on 16 vCPUs (AMD EPYC, Intel Xeon).", "single point with r²SCAN, 4 runs (259 atoms): 315 to 833 s each on 16 vCPUs (AMD EPYC).", "relaxations with a learned potential, and not DFT (259 atoms): 10 s on one shared H100.", "single point with HSE06, 2 runs (259 atoms): 155 to 206 s each on one H200.", "single point with LAK, 2 runs (259 atoms): 894 to 1,909 s each on 16 vCPUs (AMD EPYC).", "single point with PBEsol, 2 runs (259 atoms): 379 to 576 s each on 16 vCPUs (AMD EPYC)."]}